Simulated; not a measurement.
{"formula": "KHAs2O6", "space_group": "P2_1/c", "property": "electric field gradients and quadrupole couplings", "method": {"name": "r²SCAN", "program": "dft", "known_error": "In our tests on 74 crystals, 83 quadrupole couplings of various elements lay typically 10% from the measured ones, and within 25% four times in five, though small ones can be far off."}, "notes": ["The gradients are for atoms at rest. Vzz is the tensor's principal value of largest size. A coupling is the size of eQVzz/h, for the isotope's tabulated quadrupole moment Q (Stone, IAEA, INDC(NDS)-0833, 2021). A site's number counts its element's sites in the structure's order.", "Our tests had no ²H. Where water or a CH₃, NH₃ or NH₄ group turns, a measured coupling is an average, and can be far smaller.", "The remaining notes are on the crystal's structure and ground state.", "The gap in r²SCAN is typically 20 to 30% too narrow, by our tests."], "caution": "Some of these results are doubtful; see the notes after them.", "values": {"sites": {"K": {"Vzz_1e21_V_per_m2": 1.33, "asymmetry": 0.8, "isotope": "39K", "quadrupole_coupling_size_MHz": 1.93, "highest_NQR_line_MHz": 1.06}, "H": {"Vzz_1e21_V_per_m2": 3.04, "asymmetry": 0.12, "isotope": "2H", "quadrupole_coupling_size_MHz": 0.21, "highest_NQR_line_MHz": 0.164}, "As1": {"Vzz_1e21_V_per_m2": -10.4, "asymmetry": 0.1, "Vzz_axis": "towards a neighbouring O", "isotope": "75As", "quadrupole_coupling_size_MHz": 78.0, "highest_NQR_line_MHz": 39.0}, "As2": {"Vzz_1e21_V_per_m2": -9.43, "asymmetry": 0.89, "Vzz_axis": "towards a neighbouring O", "isotope": "75As", "quadrupole_coupling_size_MHz": 70.9, "highest_NQR_line_MHz": 39.9}, "O1": {"Vzz_1e21_V_per_m2": 14.3, "asymmetry": 0.15, "isotope": "17O", "quadrupole_coupling_size_MHz": 8.87, "highest_NQR_line_MHz": 2.65}, "O2": {"Vzz_1e21_V_per_m2": -13.6, "asymmetry": 0.91, "isotope": "17O", "quadrupole_coupling_size_MHz": 8.41, "highest_NQR_line_MHz": 2.26}, "O3": {"Vzz_1e21_V_per_m2": 14.3, "asymmetry": 0.75, "isotope": "17O", "quadrupole_coupling_size_MHz": 8.88, "highest_NQR_line_MHz": 2.45}, "O4": {"Vzz_1e21_V_per_m2": -12.2, "asymmetry": 0.88, "isotope": "17O", "quadrupole_coupling_size_MHz": 7.58, "highest_NQR_line_MHz": 2.05}, "O5": {"Vzz_1e21_V_per_m2": 14.2, "asymmetry": 0.76, "isotope": "17O", "quadrupole_coupling_size_MHz": 8.8, "highest_NQR_line_MHz": 2.42}, "O6": {"Vzz_1e21_V_per_m2": 14.4, "asymmetry": 0.71, "isotope": "17O", "quadrupole_coupling_size_MHz": 8.91, "highest_NQR_line_MHz": 2.47}}}, "structure": {"cell": {"a": 6.073, "b": 9.722, "c": 9.138, "beta": 94.92}, "sites": [["K", "4e", 0.1068, 0.1922, 0.4734], ["H", "4e", 0.0525, 0.5448, 0.2868], ["As", "4e", 0.3422, 0.6119, 0.7558], ["As", "4e", 0.3876, 0.5986, 0.4163], ["O", "4e", 0.1133, 0.56, 0.8228], ["O", "4e", 0.12, 0.6291, 0.3321], ["O", "4e", 0.2985, 0.686, 0.5861], ["O", "4e", 0.335, 0.0698, 0.9948], ["O", "4e", 0.4663, 0.5179, 0.241], ["O", "4e", 0.4902, 0.7325, 0.8621]], "relaxed_in": "r²SCAN", "starting_structure": "a measured one from the Crystallography Open Database"}, "ground_state": {"method": "r²SCAN", "program": "dft", "energy_above_hull_meV_per_atom": 0, "magnetic_order": "none"}, "notes_on_the_results": {"notes": ["By Löwdin's projections, As1's p orbital along the axis of Vzz holds 0.66 electrons, and the two across it 0.66 each on average; As2's p orbital along the axis of Vzz holds 0.66 electrons, and the two across it 0.65 each on average. These counts move charge from anions to cations, so they compare only between sites with like neighbours, and to about 0.03 electron. In our tests an imbalance of under 0.2 electron followed the gradient poorly.", "Where the asymmetry is near 1, Vzz's sign and axis say little."]}, "run_times": {"this_property": ["r²SCAN single point with electric field gradients (40 atoms, 72 k-points): 19 s on 16 vCPUs (AMD EPYC).", "r²SCAN single point (40 atoms, 72 k-points): 30 s on 16 vCPUs (AMD EPYC).", "Together these used 13 vCPU-minutes."]}}